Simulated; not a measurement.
{"film": "amorphous SnO₂", "guest": "Y", "method": "Plane-wave PAW DFT in our DFT code, at Γ, in fixed periodic cells with one added atom of the guest. Many starts were proposed by a learned potential, and r²SCAN found every structure here, with a cutoff of 330 eV, coarse grids and a held total spin. Energies are single points at those structures, with a free spin and the program's search for lower electronic states, in r²SCAN, r²SCAN+rVV10 and PBEsol at 570 eV, and in HSE06 and DD-PBE0 at 510 eV. (The cutoffs are smooth, and the program's warnings quote their upper ends, 10% higher.) Another method may prefer another site, spin or path than r²SCAN's. DD-PBE0 is PBE0 with 1/ε∞ of exact exchange, here 0.23. A full shell with a wide gap was tested for a magnetic state only in r²SCAN. There is no spin–orbit coupling, and no thermal or zero-point term. A cell's highest filled and lowest empty Kohn–Sham levels are given where they lie at the guest, shifted for its images, which can put them outside the gap.", "cells": "The film is modelled by 6 periodic cells, with no surface, which were chosen from 8 for a low energy and a wide gap. First the learned potential PET-MAD-S 1.6 quenched them from the melt at a median rate of about 60 K/ps, with springs to keep hot anions from pairing. r²SCAN, in an earlier build of our DFT code, then aged each by keeping whichever of over 100 local disturbances lowered it, and r²SCAN+rVV10 relaxed it to zero stress. This record uses 2 of them.", "check_against_measurements": "We found no measured energy of solution or charge level to check these against. Ten ions' bonds in silica, two silicate glasses and As₂Se₃ were a mean of 3.7% from those in X-ray absorption, and mostly too long, which missed our mark of 3%. The measured ions have compensating charges nearby, which these lack, and six are in a glass of another composition.", "known_errors": "Cells scatter by a median 0.14 eV, and in 10 trials another seed's first search moved the stablest energy by a mean of 0.15 eV (each about 6% of a typical one), and at worst by 0.65 eV. In cells four times as large, 9 energies at charge +1 moved by a mean of 0.02 eV (about 1%), 16 at +2 by 0.10 eV (2%), and 10 at higher charges by 0.25 eV (5%), and at worst by 0.53 eV. About a tenth of charged sites have a potential that is centred away from the guest, and can be further off. VASP's r²SCAN, at the same structures, differed from 21 energies of solution by a mean of 0.04 eV (1.5%). A search twice as hard found a site over 0.1 eV lower for 16 of 81 charges, and ended that much higher for 3. Real films have rarer and deeper sites, and other defects, than a few small cells do, and their density may differ.", "film_alone": {"atoms_in_a_cell": {"O": 70, "Sn": 35}, "density_g_per_cm3": 6.86, "r²SCAN_permittivity_at_Γ_as_a_median_of_three_cells": {"static": 14.66, "optical": 4.26}, "gap_at_Γ_eV": {"r²SCAN": 1.22, "r²SCAN+rVV10": 1.19, "PBEsol": 0.62, "HSE06": 2.26, "DD-PBE0": 2.8}}, "definitions": "An energy of solution is that of moving one atom from its own crystal (hcp Y, relaxed in each semilocal method on a dense mesh), or from the vacuum, to the lowest site found in a cell. Any electrons go to or from the middle of that method's gap. A real contact sets another Fermi level, and each eV higher adds the charge × 1 eV, so a negative energy needn't mean that the metal dissolves. A charge is the whole cell's, and needn't be the guest's oxidation state. Its images are corrected by Kumagai and Oba's scheme. Charges from 0 to +3 were tried. A learned potential relaxed over 100 starts in a cell, in its voids and its bonds, and at each charge r²SCAN relaxed the lowest few and some others. In cell 1 r²SCAN also started from low sites found there for La, Co and Ni. In cell 2 r²SCAN also started from low sites found there for Ni and La. The guest replaces no atom, so a slow reaction with the film could end lower. A charge has values only if r²SCAN leaves no loose electron, hole or spin in the film in at least half of the cells, though the film's own bonds may take up or give a pair of electrons. A level under 0 or over the gap lies in a band. Two of the film's atoms count as bonded up to 0.33 Å over their covalent radii's sum, unless both are Si, Ge, B or P and they share two or more N, O or C neighbours. A bond is listed as broken or made only if their distance also changes by over 0.5 Å, and a metal's contacts with metals, Si or Ge aren't listed.", "stablest_charge_at_mid-gap": {"r²SCAN": "+3", "r²SCAN+rVV10": "+3", "PBEsol": "+3", "HSE06": "+3", "DD-PBE0": "+3"}, "its_mean_energy_of_solution_eV": {"from_its_crystal": {"r²SCAN": -9.78, "r²SCAN+rVV10": -10.06, "PBEsol": -9.54}, "from_the_free_atom": {"r²SCAN": -13.89, "r²SCAN+rVV10": -14.39, "PBEsol": -14.15, "HSE06": -14.65, "DD-PBE0": -14.63}}, "references'_moments_μB": {"the_free_atom": 1.0, "an_atom_of_its_crystal": {"r²SCAN": 0.7, "r²SCAN+rVV10": 0.6, "PBEsol": 0.0}}, "methods_agree_on": {"the_sign_from_its_crystal": true, "the_sign_from_the_free_atom": true}, "by_charge": {"+3": {"mean_from_its_crystal_eV": {"r²SCAN": -9.78, "r²SCAN+rVV10": -10.06, "PBEsol": -9.54}, "mean_from_the_free_atom_eV": {"r²SCAN": -13.89, "r²SCAN+rVV10": -14.39, "PBEsol": -14.15, "HSE06": -14.65, "DD-PBE0": -14.63}, "r²SCAN_lowest_sites": {"cell 1": {"from_its_crystal_eV": -9.85, "charge_correction_in_that_eV": 1.02, "film's_bonds_changed": {"broken": {"Sn–O": 17}, "made": {"Sn–O": 15}}, "neighbours_Å": "O 2.13, O 2.24, O 2.28, O 2.31, O 2.37, O 2.78, O 2.94, O 3.01", "guest's_Bader_charge_e": 2.28, "cell's_moment_μB": 0, "atoms_within_3.6_Å_of_the_guest_xyz": "O 0.10 2.12 0.21; O -1.41 -1.31 -1.15; O 2.15 -0.08 -0.74; O 0.70 -2.19 0.25; O 0.47 0.27 2.31; O -0.10 0.35 -2.76; O -2.70 -0.26 1.15; O -2.34 1.36 -1.32; Sn 1.37 2.08 1.95; Sn -2.43 -2.13 0.32; Sn 2.22 -2.09 -1.18; Sn -0.71 -1.63 -3.04"}, "cell 2": {"from_its_crystal_eV": -9.72, "charge_correction_in_that_eV": 1.2, "film's_bonds_changed": "none", "neighbours_Å": "O 2.18, O 2.19, O 2.22, O 2.36, O 2.38, O 2.48, O 2.58, O 2.79", "guest's_Bader_charge_e": 2.23, "cell's_moment_μB": 0, "atoms_within_3.6_Å_of_the_guest_xyz": "O 0.84 -1.14 -1.66; O -1.98 0.93 0.11; O 1.21 0.30 1.83; O 0.54 -2.05 1.04; O 0.01 2.22 0.87; O -0.15 1.42 -2.03; O 2.20 1.15 -0.71; O -1.45 -0.42 2.34; Sn -1.45 2.75 -0.48; Sn 1.73 0.49 -2.58; Sn -0.18 1.26 2.89; O -2.56 -1.95 0.28; Sn 1.70 -2.70 -0.78; Sn -1.32 -2.42 1.84; O -2.40 -0.38 -2.28; O 3.05 -1.45 0.33; Sn 2.25 -1.37 2.18; Sn -3.47 -0.14 -0.53; Sn 2.11 2.81 0.53"}}}}, "charges_with_no_value": {"0": "In r²SCAN an electron lies in the film, away from the guest, in most or all of the cells.", "+1": "In r²SCAN an electron lies in the film, away from the guest, in most or all of the cells.", "+2": "In r²SCAN an electron lies in the film, away from the guest, in most or all of the cells."}, "doubts": ["Some of these results are doubtful; see the notes after them."], "notes_on_the_results": {"doubts": ["At charge +3 in cell 1, in PBEsol, an electron lies in the film, away from the guest.", "At charge +3 in cell 1, the film ends 0.16 eV lower in r²SCAN once the guest is taken out again, and that gain isn't counted."]}, "run_times": ["the guest's starting places, by geometry alone, 2 runs: 5 to 8 s each on 4 vCPUs (AMD EPYC 9755).", "relaxations with a learned potential, and not DFT, 16 runs (106 atoms): 3 to 16 s each on one shared H100.", "relaxations at each charge, in r²SCAN at the searches' cutoff, in our DFT code, 2 runs (106 atoms): 52 to 54 s each on one H100.", "relaxations at each charge, in r²SCAN at the searches' cutoff, in our DFT code, 3 runs (106 atoms): 2 to 157 s each on 4 vCPUs (AMD EPYC 9755).", "single points in r²SCAN, then r²SCAN+rVV10, then PBEsol, with the search for lower states, in our DFT code, 4 runs (105 to 106 atoms): 126 to 370 s each on 8 vCPUs (AMD EPYC, AMD EPYC 9755).", "single points in HSE06, then DD-PBE0, with the search for lower states, in our DFT code, 2 runs (105 atoms): 25 to 34 s each on one H200.", "relaxations of the film with the guest taken out, in r²SCAN at the searches' cutoff, in our DFT code, 2 runs (105 atoms): 69 to 196 s each on 4 vCPUs (AMD EPYC 9755).", "single points in r²SCAN, with the search for lower states, in our DFT code (105 atoms): 63 s on 8 vCPUs (AMD EPYC 9755).", "single points in HSE06, then DD-PBE0, with the search for lower states, in our DFT code, 2 runs (106 atoms): 28 to 46 s each on one H100.", "the free atom in r²SCAN, in our DFT code (1 atoms): 145 s on 8 vCPUs (AMD EPYC).", "the free atom in r²SCAN+rVV10, in our DFT code (1 atoms): 207 s on 8 vCPUs (AMD EPYC).", "the free atom in PBEsol, in our DFT code (1 atoms): 84 s on 8 vCPUs (AMD EPYC).", "the free atom in HSE06, in our DFT code (1 atoms): 171 s on 8 vCPUs (AMD EPYC).", "the free atom in DD-PBE0, in our DFT code (1 atoms): 162 s on 8 vCPUs (Intel Xeon).", "the guest's own crystal, relaxed in r²SCAN, in our DFT code (2 atoms): 64 s on 8 vCPUs (AMD EPYC).", "the guest's own crystal, relaxed in r²SCAN+rVV10, in our DFT code (2 atoms): 63 s on 8 vCPUs (AMD EPYC).", "the guest's own crystal, relaxed in PBEsol, in our DFT code (2 atoms): 26 s on 8 vCPUs (AMD EPYC)."]}